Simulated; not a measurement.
{"formula": "Rb3Ta2AsS11", "space_group": "Cc", "property": "refractive index and optical absorption", "method": {"name": "r²SCAN+rVV10 by independent particles, moved to HSE06's gap, without excitons, local fields, phonons or spin–orbit coupling", "program": "dft", "known_error": "In our tests on 54 crystals with direct gaps over 1.2 eV, it missed the refractive index measured below the gap by 3% on average, while Abbe numbers were about a quarter too high, and absorption near the edge was often only half the measured."}, "notes": ["The onsets share the error of HSE06's gap. In our tests on 150 semiconductors to which it gave 1 to 4 eV, HSE06 missed the measured gap by 0.3 eV on average, and was up to about 1 eV too narrow in ionic ones.", "Coordinates of k are in the reciprocal axes of the conventional cell.", "The remaining notes are on the crystal's structure and ground state.", "The gap in r²SCAN+rVV10 is typically 20 to 30% too narrow, by our tests."], "values": {"refractive_index_at_long_wavelengths": 2.36, "electronic_permittivity": 5.56, "refractive_index_at_589_nm": 2.53, "refractive_index_at_589_nm_by_polarisation": {"along b": 2.4, "at 44° from c": 2.46, "at 34° from a": 2.71}, "birefringence_at_long_wavelengths": 0.223, "birefringence_at_589_nm": 0.308, "abbe_number": 8.5, "onset_of_direct_absorption_at_1_per_μm_eV": 2.85, "onset_above_band_gap_eV": 0.08, "onset_of_direct_absorption_at_10_per_μm_eV": 2.91, "direct_absorption_at_589_nm_per_μm": 0, "efficiency_of_an_ideal_solar_cell_0.5_μm_thick_by_direct_absorption_percent": 6.1}, "structure": {"cell": {"a": 14.492, "b": 12.793, "c": 9.602, "beta": 99.45}, "sites": [["Rb", "4a", 0, 0.0655, 0], ["Rb", "4a", 0.1175, 0.4188, 0.7573], ["Rb", "4a", 0.2478, 0.0782, 0.6701], ["Ta", "4a", 0.1998, 0.2303, 0.2773], ["Ta", "4a", 0.3851, 0.2928, 0.091], ["As", "4a", 0.4656, 0.1568, 0.8296], ["S", "4a", 0.0317, 0.1672, 0.681], ["S", "4a", 0.0959, 0.3047, 0.074], ["S", "4a", 0.1177, 0.3424, 0.4293], ["S", "4a", 0.1328, 0.0826, 0.3308], ["S", "4a", 0.202, 0.2085, 0.0217], ["S", "4a", 0.2986, 0.4566, 0.0359], ["S", "4a", 0.3052, 0.4057, 0.2415], ["S", "4a", 0.332, 0.2509, 0.473], ["S", "4a", 0.3658, 0.1673, 0.3024], ["S", "4a", 0.3997, 0.3151, 0.8379], ["S", "4a", 0.4012, 0.1032, 0.0196]], "relaxed_in": "r²SCAN+rVV10", "starting_structure": "a measured one from the Crystallography Open Database"}, "ground_state": {"method": "r²SCAN+rVV10", "program": "dft", "energy_above_hull_meV_per_atom": 0, "magnetic_order": "none"}, "notes_on_the_results": {"notes": ["Every transition is moved up by 0.67 eV, which makes the least direct gap 2.85 eV, as in HSE06. The band gap in HSE06 is 2.78 eV, and without phonons nothing is absorbed between the two.", "The transition across r²SCAN+rVV10's least direct gap, at a point near k = (0.71, 0.02, 0.39), is weak: its Kane energy 2|p|²/m is 0.21 eV, as a mean over polarisations. That is summed over the 2 transitions within about 0.03 eV of the lowest. The first transition at that point whose mean Kane energy is 1 eV or more lies 0.95 eV higher. But absorption is strong just above that gap, so the transition across the least direct gap doesn't describe the edge.", "Some polarisation reaches 1 per μm at 2.85 eV, and at 2.94 eV all of them do, a spread of 0.09 eV. The first polarisation lies at 22° from c and the last along b, 90° apart.", "Up to 10 eV, the mean ε₂, smoothed by 0.1 eV, has peaks of 6.3 at 4.6 eV, 5.9 at 5.8 eV, 5.9 at 6.8 eV and 5.4 at 8.3 eV.", "Sunlight (AM1.5G) offers 3.3 mA/cm² above the band gap of 2.78 eV, of which a film 500 nm thick on a mirror, with no reflection at its front, absorbs 2.7 by direct transitions. With only the radiative loss of a perfect absorber with that gap, a film's efficiency would be 6.1%."]}, "run_times": {"this_property": ["HSE06 single point with band energies (34 atoms, 12 k-points, bands at 5 k-points): 90 s on 32 vCPUs (Intel Xeon).", "r²SCAN+rVV10 single point with independent-particle optics, 2 runs (34 atoms, 24 k-points): 39 s (1 k-point for the optics, 80 empty bands) and 14 min (178 empty bands, k·p interpolation between the k-points) on 16 vCPUs (AMD EPYC).", "Together these used 4.8 vCPU-hours."]}}